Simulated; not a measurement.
{"formula": "Na2CaLaF8", "space_group": "Pmmm", "property": "plasma frequency and Fermi velocity", "method": {"name": "r²SCAN", "program": "The DFT code and BoltzTraP2 26.3.1", "known_error": "In our tests on 28 metals, its plasma frequencies missed the measured ones by 13% in the median and were mostly too high, most of all in the magnets Fe and FeSn, at 1.7 and 2.6 times the measured."}, "notes": ["BoltzTraP2 interpolated the bands from 539 irreducible k-points. The sums over the Fermi surface are at 300 K, without spin–orbit coupling. The plasma frequency is Drude's, unscreened. All electrons are taken to have one mean free path λ, which isn't calculated. Correlations that make electrons heavier are left out.", "These are the figures of the magnetic order that is given, and can change much with that order.", "The remaining notes are on the crystal's structure and ground state.", "r²SCAN can give a metal moments that are too large, or that the real one lacks, and can choose the wrong order."], "caution": "Some of these results are doubtful; see the notes after them.", "values": {"plasma_frequency_eV": 1.57, "rms_fermi_velocity_1e5_m_per_s": 1.94, "resistivity_times_mean_free_path_1e-16_ohm_m2": 43.3, "lowest_plasma_frequency_eV": 0.13, "highest_plasma_frequency_eV": 2.7, "resistivity_times_mean_free_path_along_best_axis_1e-16_ohm_m2": 14.7, "resistivity_times_mean_free_path_along_worst_axis_1e-16_ohm_m2": null, "spin_polarisation_of_current_percent": -100}, "structure": {"cell": {"a": 4.037, "b": 5.264, "c": 7.973}, "sites": [["Na", "2q", 0, 0, 0.2453], ["Ca", "1f", 0.5, 0.5, 0], ["La", "1h", 0.5, 0.5, 0.5], ["F", "2m", 0, 0.2687, 0], ["F", "2n", 0, 0.2501, 0.5], ["F", "4v", 0.5, 0.2533, 0.2444]], "relaxed_in": "r²SCAN", "starting_structure": "a calculated one from the Alexandria database"}, "ground_state": {"method": "r²SCAN", "program": "dft", "energy_above_hull_meV_per_atom": 69, "magnetic_order": "ferromagnetic", "kind_of_order_is_decided_in_this_method": false}, "notes_on_the_results": {"notes": ["The plasma frequency is 2.70 eV along b, 0.20 along c and 0.13 along a, with a root mean square of 1.57.", "The resistivity times λ is 14.7 × 10⁻¹⁶ Ω m² along b, 940 along c and 6000 along a, with a harmonic mean of 43.3. A product of over 999 isn't given as a value, since it is only rough, and the k-mesh's noise can make it far too low.", "The mean plasma frequency is 0.02 eV for the majority spin and 1.57 eV for the minority spin, which add in squares. In these sums the two spins have 0.00 and 0.35 states per eV and atom. With one relaxation time, the current's spin polarisation is 100%, in favour of the minority spin.", "A plasma frequency under 0.2 eV may be mostly the k-mesh's noise.", "Its free electrons move almost only along one direction. Such a metal often opens a gap by a Peierls distortion, which needs a larger cell or less symmetry than the relaxation allows.", "The remaining notes are on the crystal's structure and ground state.", "The magnetic order is undecided, since the lowest states are too close to rank with confidence.", "The ground state's Fermi level lies about 0.4 eV below a gap of about 6.8 eV, with 1 hole between them for every 12 atoms. The crystal's carriers and moments are those of holes in its anions' p bands. A functional without exact exchange spreads such holes too far, and so can a hybrid on the same symmetric structure. A real crystal would probably trap them, on single anions or in bonds between two, and not be a magnetic metal."]}, "run_times": {"this_property": ["r²SCAN single point with band energies, 5 runs (12 atoms, 504 k-points, spin-polarised): from 13 s (bands at 92 k-points) to 32 s (bands at 539 k-points) on 16 vCPUs, summing to 1.9 min.", "BoltzTraP2, band interpolation and Boltzmann transport, 3 runs (12 atoms): from 3 s (9 bands, 92 irreducible k-points) to 5 s (10 bands, 539 irreducible k-points) on 4 vCPUs (Intel Xeon), summing to 11 s.", "Together these used 31 vCPU-minutes."]}}